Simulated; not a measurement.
{"material": "amorphous Ge₃₉Sb₂₈Te₃₃", "family": "selector and phase-change alloys", "design": {"base": "Te", "second": "Ge", "second_percent": 39, "third": "Sb", "third_percent": 28, "fourth": null, "fourth_percent": 0}, "nominal_atomic_percent": {"Ge": 39.0, "Sb": 28.0, "Te": 33.0}, "method": "One cell of this glass, which learned potentials quenched from the melt and DFT then relaxed. One cell's values scatter about the glass's. The melts were cooled under a load, which was chosen to bring six trial glasses near their measured densities. So fast a quench leaves more disorder than a real glass has, and the composition may really crystallise or unmix. VASP then calculated the cells in r²SCAN+rVV10 at one k-point, without spin. A cell counts as relaxed if no force is over 0.15 eV/Å. A learned potential proposes how the ions follow a strain or a field, and directions in which it slides are pinned. That can leave one cell's modulus a fifth too high. The moduli are Voigt's averages, an upper bound. Neighbours are counted within 0.4 Å of the sum of their covalent radii but not across four-membered rings, and their means are over the atoms. The mean bond length averages each kind of bond's median. The formation energy is from the elements' crystals and molecules, whose runs had their own cutoff and k-meshes, with no correction. The electrons' responses are plain r²SCAN's. The spectrum is of independent electrons on a finer mesh, with the empty bands raised by HSE06's shift. Tauc's line is fitted where α is 100,000 to 400,000 per cm. The index is at 1550 nm, from that spectrum alone. The index leaves out the defects' absorption, below the Tauc gap or under 0.25 eV in r²SCAN. A nearly gapless cell's index can be a fifth from the others'.", "check_against_measurements": {"summary": "Against measurements on chalcogenide films and glasses, this method's mean error, and its root-mean-square error in a change, were: density 3% low and 4% (32 cases, and 1 with no value); Young's modulus 14% low and 20% (32 cases); index 7% high and 11% (18 cases); dielectric constant κ 4% high and 24% (8 cases, and 2 with no value); Tauc gap 22% low and 29% (27 cases). Over amorphous materials of all sorts, they were 1% high and 2% for 50 bond lengths, and 1% high and 13% for 53 coordination numbers. Between like materials the Tauc gap did no better than predicting no change. There were too few cases to judge dielectric constant κ. No formation energy or thermal conductivity was compared.", "properties": {"density": {"bar": "met", "least_change_taken_as_resolved": "10%"}, "Young's modulus": {"bar": "missed, with an error in a change of 20%, against a bar of 13% and 44% for predicting no change", "least_change_taken_as_resolved": "22%"}, "refractive index": {"bar": "missed, with an error in a change of 11%, against a bar of 3.5% and 22% for predicting no change", "least_change_taken_as_resolved": "13%"}, "mean bond length": {"bar": "missed, with an error in a change of 2.7% among films, against a bar of 2% and 22% for predicting no change", "least_change_taken_as_resolved": "4%"}, "mean coordination number": {"bar": "missed, with an error in a change of 13% (15% among films), against a bar of 10% and 69% for predicting no change", "least_change_taken_as_resolved": "17%"}}, "failed": {"Tauc gap, between like materials": "an error in a change of 29%, against a bar of 9% and 24% for predicting no change"}}, "atoms_in_the_cell": {"Ge": 39, "Sb": 28, "Te": 33}, "density_g_per_cm3": 5.736, "youngs_modulus_gpa": 34.793, "mean_coordination": 3.14, "mean_bond_length_angstrom": 2.735, "formation_energy_ev_per_atom": 0.096, "refractive_index": 5.41, "tauc_gap_ev": 0.356, "bulk_modulus_gpa": 24.87, "shear_modulus_gpa": 13.732, "hse06_gap_between_levels_at_gamma_ev": 0.59, "failures": ["It gave no response to a field. Its gap in r²SCAN is under 0.25 eV, which is too narrow for a finite field."], "structure_from_the_learned_potential": {"cubic_cell_side_angstrom": 14.492, "positions_angstrom": {"Ge": [[0.302, 4.192, 14.486], [2.275, 6.116, 7.587], [7.321, 13.939, 7.495], [6.916, 3.801, 4.225], [12.583, 4.661, 2.877], [6.513, 9.178, 1.693], [1.333, 8.92, 11.054], [5.468, 5.58, 5.401], [12.087, 0.559, 4.698], [8.316, 3.452, 0.269], [2.846, 11.038, 4.086], [4.669, 9.776, 0.158], [13.686, 10.716, 5.369], [6.479, 6.666, 1.481], [10.802, 12.169, 2.531], [9.137, 1.151, 7.133], [10.952, 6.852, 0.213], [11.894, 9.332, 8.618], [0.848, 0.649, 1.018], [11.523, 0.421, 7.284], [3.255, 6.511, 13.135], [4.19, 12.195, 0.239], [12.105, 8.832, 4.817], [3.538, 12.985, 7.374], [3.635, 8.064, 11.266], [1.09, 9.876, 13.32], [7.953, 13.456, 11.627], [5.34, 5.534, 14.04], [12.656, 2.648, 6.93], [4.389, 2.526, 7.938], [0.23, 6.638, 10.859], [1.349, 10.51, 9.116], [8.958, 2.808, 5.3], [6.8, 12.416, 2.858], [1.229, 7.316, 3.462], [6.518, 3.796, 8.25], [11.616, 0.712, 10.216], [8.002, 4.892, 2.273], [12.774, 9.796, 11.424]], "Sb": [[0.179, 12.95, 8.749], [3.961, 10.593, 8.55], [13.07, 10.143, 14.132], [14.177, 5.893, 8.311], [13.329, 13.018, 14.205], [6.839, 3.966, 12.475], [0.117, 8.994, 7.334], [4.388, 1.497, 12.785], [4.522, 3.18, 0.662], [2.462, 8.298, 0.511], [2.341, 12.281, 12.832], [8.025, 0.93, 1.361], [0.078, 3.017, 8.723], [1.647, 0.639, 12.845], [5.649, 9.577, 12.139], [8.882, 5.895, 11.714], [6.138, 13.942, 13.857], [4.621, 4.264, 10.148], [5.723, 1.75, 2.946], [4.472, 6.859, 9.021], [9.727, 12.304, 9.613], [10.928, 4.523, 6.05], [4.569, 12.022, 10.99], [1.599, 4.613, 12.164], [8.512, 2.497, 9.408], [9.072, 10.647, 5.668], [7.85, 5.972, 7.486], [7.508, 11.353, 8.07]], "Te": [[3.218, 13.177, 2.428], [0.528, 9.948, 3.037], [10.557, 13.441, 0.161], [2.506, 0.005, 9.284], [13.152, 2.206, 0.394], [10.283, 4.911, 8.755], [8.517, 7.84, 13.663], [5.339, 14.187, 5.825], [11.568, 11.729, 7.295], [9.051, 13.246, 4.278], [10.577, 9.521, 2.746], [10.397, 2.102, 3.185], [12.319, 7.114, 11.744], [13.175, 13.136, 3.194], [10.404, 8.065, 6.711], [6.279, 10.024, 4.199], [10.604, 4.274, 13.742], [1.985, 3.172, 1.825], [14.166, 2.167, 4.837], [12.913, 2.948, 10.963], [10.172, 6.184, 2.855], [13.047, 13.126, 11.213], [7.36, 7.641, 9.697], [1.535, 12.865, 5.717], [10.129, 9.801, 10.77], [2.471, 8.168, 5.909], [13.464, 6.528, 4.805], [3.211, 4.139, 6.034], [4.376, 6.372, 3.071], [13.864, 6.373, 1.043], [8.069, 11.054, 0.745], [9.791, 0.879, 12.248], [6.432, 0.388, 9.85]]}}, "structure_relaxed_by_dft": {"cubic_cell_side_angstrom": 14.464, "positions_angstrom": {"Ge": [[0.327, 4.216, 14.37], [2.278, 5.891, 7.661], [7.456, 13.872, 7.485], [6.907, 3.79, 4.243], [12.554, 4.511, 2.875], [6.293, 9.057, 1.671], [1.354, 9.001, 10.929], [5.377, 5.521, 5.367], [12.094, 0.612, 4.526], [7.891, 3.074, 0.263], [3.024, 11.246, 4.431], [4.607, 9.708, 0.032], [13.834, 10.75, 5.359], [6.552, 6.582, 1.271], [10.741, 11.987, 2.612], [9.28, 1.094, 7.079], [10.84, 6.664, 0.142], [12.083, 9.146, 9.049], [0.954, 0.816, 1.059], [11.683, 0.343, 7.034], [3.178, 6.537, 13.026], [4.132, 12.116, 0.234], [12.182, 8.892, 4.736], [3.469, 13.298, 7.501], [3.646, 8.092, 11.176], [1.024, 9.875, 13.244], [8.067, 13.297, 11.62], [5.256, 5.553, 13.859], [12.649, 2.667, 6.77], [4.588, 2.282, 7.778], [0.221, 6.713, 10.755], [1.376, 10.661, 9.034], [8.983, 2.764, 5.248], [6.676, 12.363, 3.125], [1.319, 7.249, 3.499], [6.648, 3.719, 8.003], [11.544, 0.683, 10.345], [7.937, 4.701, 2.182], [12.705, 9.982, 11.62]], "Sb": [[0.14, 13.154, 8.751], [3.996, 10.825, 8.427], [13.057, 10.164, 14.314], [14.104, 5.887, 8.271], [13.208, 13.097, 14.444], [6.639, 4.172, 12.012], [0.248, 9.037, 7.268], [4.425, 1.481, 12.73], [4.727, 3.187, 0.559], [2.412, 8.284, 0.448], [2.283, 12.28, 12.775], [7.608, 0.537, 1.617], [14.458, 3.027, 8.708], [1.639, 0.663, 12.786], [5.658, 9.613, 12.015], [8.795, 6.039, 11.541], [6.056, 13.812, 13.81], [4.702, 4.374, 9.9], [5.473, 1.81, 3.07], [4.524, 7.022, 8.864], [9.873, 12.259, 9.544], [10.916, 4.554, 5.896], [4.555, 12.106, 10.977], [1.577, 4.63, 12.024], [8.651, 2.523, 9.334], [8.495, 10.059, 5.57], [7.911, 5.999, 7.251], [7.541, 11.249, 8.106]], "Te": [[3.496, 13.133, 2.542], [0.901, 9.989, 3.18], [10.376, 13.369, 0.306], [2.653, 0.334, 9.475], [13.157, 2.216, 0.36], [10.318, 5.039, 8.619], [8.383, 7.821, 13.651], [5.37, 14.393, 5.922], [12.084, 11.615, 7.695], [9.226, 12.694, 4.729], [10.506, 9.346, 2.701], [10.246, 1.871, 3.076], [12.378, 7.195, 11.861], [13.156, 12.967, 3.22], [10.496, 8.35, 6.762], [5.438, 9.775, 4.052], [10.198, 4.171, 13.585], [2.112, 3.341, 1.722], [14.148, 2.297, 4.596], [12.782, 3.024, 10.967], [10.096, 6.044, 2.74], [13.192, 13.236, 11.447], [7.434, 7.823, 9.374], [1.369, 13.287, 5.94], [10.052, 9.873, 10.985], [2.516, 7.934, 5.92], [13.433, 6.516, 4.765], [3.193, 3.921, 5.994], [4.365, 6.231, 2.974], [13.69, 6.293, 1.017], [7.866, 11.043, 0.987], [9.702, 0.842, 12.34], [6.606, 0.352, 9.853]]}}, "run_times": ["melt and quench on a learned NEP in LAMMPS, and an anneal on PET-MAD-S 1.6, 6 runs (100 atoms): 803 to 1,290 s each on 4 vCPUs (AMD EPYC, Intel Xeon).", "r²SCAN+rVV10 relaxation in VASP, 6 runs (100 atoms): 765 to 1,751 s each on 16 vCPUs (AMD EPYC, Intel Xeon).", "a step, with no result, 4 runs: 64 to 173 s each on 16 vCPUs (AMD EPYC, Intel Xeon).", "r²SCAN+rVV10 elastic constants in VASP, 6 runs (100 atoms): 1,011 to 1,550 s each on 16 vCPUs (AMD EPYC, Intel Xeon).", "HSE06 levels in VASP, 4 runs (100 atoms): 162 to 243 s each on 16 vCPUs (AMD EPYC, Intel Xeon).", "r²SCAN optical spectrum in VASP, 4 runs (100 atoms): 468 to 675 s each on 16 vCPUs (AMD EPYC, Intel Xeon)."]}